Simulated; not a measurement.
{"material": "amorphous Ge₄₈S₅₂", "family": "infrared chalcogenide glasses", "design": {"base": "S", "second": "Ge", "second_percent": 48, "third": null, "third_percent": 0, "fourth": null, "fourth_percent": 0}, "nominal_atomic_percent": {"Ge": 48.0, "S": 52.0}, "method": "One cell of this glass, which learned potentials quenched from the melt and DFT then relaxed. One cell's values scatter about the glass's. The melts were cooled under a load, which was chosen to bring six trial glasses near their measured densities. So fast a quench leaves more disorder than a real glass has, and the composition may really crystallise or unmix. VASP then calculated the cells in r²SCAN+rVV10 at one k-point, without spin. A cell counts as relaxed if no force is over 0.15 eV/Å. A learned potential proposes how the ions follow a strain or a field, and directions in which it slides are pinned. That can leave one cell's modulus a fifth too high. The moduli are Voigt's averages, an upper bound. Neighbours are counted within 0.4 Å of the sum of their covalent radii but not across four-membered rings, and their means are over the atoms. The mean bond length averages each kind of bond's median. The formation energy is from the elements' crystals and molecules, whose runs had their own cutoff and k-meshes, with no correction. The electrons' responses are plain r²SCAN's. The spectrum is of independent electrons on a finer mesh, with the empty bands raised by HSE06's shift. Tauc's line is fitted where α is 100,000 to 400,000 per cm. The index is at 1550 nm, from that spectrum alone. The index leaves out the defects' absorption, below the Tauc gap or under 0.25 eV in r²SCAN. A nearly gapless cell's index can be a fifth from the others'.", "check_against_measurements": {"summary": "Against measurements on chalcogenide films and glasses, this method's mean error, and its root-mean-square error in a change, were: density 3% low and 4% (32 cases, and 1 with no value); Young's modulus 14% low and 20% (32 cases); index 7% high and 11% (18 cases); dielectric constant κ 4% high and 24% (8 cases, and 2 with no value); Tauc gap 22% low and 29% (27 cases). Over amorphous materials of all sorts, they were 1% high and 2% for 50 bond lengths, and 1% high and 13% for 53 coordination numbers. Between like materials the Tauc gap did no better than predicting no change. There were too few cases to judge dielectric constant κ. No formation energy or thermal conductivity was compared.", "properties": {"density": {"bar": "met", "least_change_taken_as_resolved": "10%"}, "Young's modulus": {"bar": "missed, with an error in a change of 20%, against a bar of 13% and 44% for predicting no change", "least_change_taken_as_resolved": "22%"}, "refractive index": {"bar": "missed, with an error in a change of 11%, against a bar of 3.5% and 22% for predicting no change", "least_change_taken_as_resolved": "13%"}, "mean bond length": {"bar": "missed, with an error in a change of 2.7% among films, against a bar of 2% and 22% for predicting no change", "least_change_taken_as_resolved": "4%"}, "mean coordination number": {"bar": "missed, with an error in a change of 13% (15% among films), against a bar of 10% and 69% for predicting no change", "least_change_taken_as_resolved": "17%"}}, "failed": {"Tauc gap, between like materials": "an error in a change of 29%, against a bar of 9% and 24% for predicting no change"}}, "atoms_in_the_cell": {"Ge": 48, "S": 52}, "density_g_per_cm3": 3.63, "youngs_modulus_gpa": 34.349, "mean_coordination": 2.92, "mean_bond_length_angstrom": 2.352, "formation_energy_ev_per_atom": -0.181, "bulk_modulus_gpa": 25.614, "shear_modulus_gpa": 13.454, "failures": [], "structure_from_the_learned_potential": {"cubic_cell_side_angstrom": 13.333, "positions_angstrom": {"Ge": [[7.278, 1.431, 4.834], [0.565, 2.863, 0.126], [0.406, 9.08, 11.349], [6.128, 7.603, 8.062], [5.948, 2.805, 0.711], [7.685, 9.927, 8.404], [2.49, 1.646, 9.909], [1.646, 11.32, 0.685], [1.481, 4.111, 3.684], [10.183, 3.6, 8.355], [0.58, 6.286, 4.703], [12.601, 8.349, 7.66], [10.554, 4.337, 5.848], [2.209, 11.436, 7.895], [0.644, 2.464, 5.413], [4.039, 1.175, 1.087], [10.338, 4.971, 1.105], [4.928, 3.642, 6.35], [10.632, 10.671, 7.415], [10.727, 6.113, 10.946], [9.62, 2.631, 0.502], [11.202, 2.101, 3.046], [10.715, 5.668, 3.554], [3.599, 0.568, 11.993], [6.774, 5.182, 5.243], [3.559, 2.671, 3.09], [2.353, 9.488, 9.627], [3.291, 8.591, 6.027], [5.509, 10.942, 13.092], [5.666, 2.638, 8.53], [6.717, 12.223, 11.251], [3.226, 5.539, 1.632], [5.519, 12.564, 7.242], [8.454, 8.527, 2.888], [7.661, 4.213, 8.884], [7.238, 4.306, 12.415], [12.94, 0.266, 2.816], [10.606, 12.26, 0.8], [4.914, 12.252, 1.832], [3.478, 7.117, 11.645], [8.72, 7.661, 12.723], [6.357, 8.546, 0.166], [0.41, 5.276, 8.881], [12.75, 1.041, 8.38], [10.038, 11.227, 10.787], [8.241, 11.933, 3.388], [0.153, 12.531, 6.883], [4.016, 6.138, 8.41]], "S": [[11.808, 4.173, 9.856], [4.965, 6.634, 13.253], [3.073, 4.891, 6.731], [13.071, 3.678, 2.26], [8.435, 11.93, 1.154], [2.683, 3.853, 0.116], [5.173, 4.262, 2.504], [1.661, 7.682, 12.738], [3.137, 10.984, 2.386], [6.053, 12.158, 3.796], [2.042, 7.968, 4.309], [0.779, 2.734, 7.626], [3.422, 11.576, 12.18], [5.8, 0.948, 11.469], [0.44, 0.623, 10.318], [8.937, 3.042, 11.713], [5.401, 7.949, 5.846], [12.047, 11.243, 5.793], [7.824, 2.021, 1.707], [12.688, 7.371, 9.938], [8.985, 10.101, 4.362], [11.676, 2.316, 5.334], [1.012, 0.218, 4.893], [8.798, 13.049, 11.049], [8.146, 5.684, 0.729], [10.527, 1.355, 8.456], [6.968, 5.596, 10.609], [9.855, 8.554, 1.214], [4.377, 8.803, 10.503], [3.14, 10.801, 5.948], [8.763, 11.768, 7.48], [10.325, 8.49, 7.325], [9.287, 0.228, 4.459], [12.316, 7.242, 3.441], [8.815, 6.747, 4.19], [12.749, 6.095, 6.761], [4.018, 1.923, 5.191], [8.442, 3.503, 5.13], [8.696, 9.526, 10.496], [5.939, 11.328, 9.281], [6.973, 1.07, 7.435], [11.843, 5.748, 12.972], [3.204, 5.302, 10.368], [2.33, 7.806, 7.961], [7.697, 5.962, 7.332], [11.168, 1.009, 0.105], [3.39, 0.029, 8.242], [11.956, 11.595, 2.466], [11.733, 11.257, 9.298], [11.367, 10.936, 12.548], [1.259, 0.487, 1.251], [6.282, 8.664, 2.418]]}}, "structure_relaxed_by_dft": {"cubic_cell_side_angstrom": 13.309, "positions_angstrom": {"Ge": [[7.209, 1.519, 4.761], [0.194, 3.52, 13.172], [0.442, 9.132, 11.313], [6.165, 7.564, 8.045], [5.781, 2.783, 0.485], [7.563, 10.011, 8.343], [2.436, 1.637, 9.963], [1.679, 10.983, 0.724], [1.543, 4.347, 3.272], [10.098, 3.553, 8.292], [0.669, 6.187, 4.819], [12.544, 8.276, 7.743], [10.512, 4.17, 5.734], [2.239, 11.49, 7.894], [1.104, 2.514, 5.394], [3.647, 0.902, 1.303], [10.344, 4.786, 1.206], [4.899, 3.716, 6.307], [10.589, 10.647, 7.452], [10.796, 6.106, 10.944], [9.555, 2.508, 0.426], [11.264, 1.965, 3.084], [10.738, 5.645, 3.6], [3.507, 0.532, 12.103], [6.609, 5.228, 4.985], [3.446, 2.691, 3.069], [2.361, 9.536, 9.582], [3.292, 8.592, 6.021], [5.541, 10.909, 13.098], [5.549, 2.691, 8.539], [6.666, 12.265, 11.305], [3.087, 5.781, 1.629], [5.535, 12.642, 7.2], [8.546, 8.514, 2.965], [7.546, 4.285, 8.769], [7.272, 4.351, 12.312], [13.022, 0.139, 2.94], [10.584, 12.169, 0.856], [4.798, 12.048, 1.914], [3.566, 7.206, 11.606], [8.9, 7.724, 12.793], [6.517, 8.561, 0.174], [0.461, 5.141, 8.74], [12.736, 1.007, 8.391], [9.947, 11.179, 10.799], [8.156, 11.894, 3.459], [0.145, 12.498, 6.865], [3.986, 6.133, 8.388]], "S": [[11.766, 4.152, 9.752], [5.148, 6.711, 13.109], [2.97, 4.952, 6.702], [12.988, 3.569, 2.223], [8.4, 11.838, 1.225], [2.385, 4.2, 0.018], [4.953, 4.292, 2.467], [1.795, 7.88, 12.753], [3.217, 10.524, 2.368], [5.956, 12.075, 3.863], [1.914, 8.053, 4.38], [0.806, 2.671, 7.702], [3.422, 11.467, 12.203], [5.715, 0.975, 11.571], [0.45, 0.468, 10.327], [9.047, 3.106, 11.635], [5.393, 7.958, 5.816], [12.054, 11.123, 5.833], [7.686, 1.974, 1.534], [12.762, 7.316, 10.013], [8.937, 10.1, 4.476], [11.824, 2.313, 5.295], [1.104, 0.055, 4.895], [8.763, 13.04, 11.107], [8.241, 5.671, 0.703], [10.512, 1.316, 8.35], [7.181, 5.736, 10.521], [10.016, 8.54, 1.344], [4.406, 8.874, 10.383], [3.216, 10.813, 5.982], [8.764, 11.829, 7.514], [10.257, 8.465, 7.385], [9.192, 0.244, 4.467], [12.415, 7.1, 3.434], [8.974, 6.814, 4.324], [12.622, 6.041, 6.797], [3.845, 1.95, 5.219], [8.418, 3.531, 4.857], [8.601, 9.485, 10.422], [5.903, 11.466, 9.291], [6.933, 1.201, 7.357], [11.92, 5.645, 13.062], [3.183, 5.362, 10.388], [2.314, 7.839, 7.941], [7.665, 5.921, 7.145], [11.15, 0.921, 0.106], [3.394, 0.137, 8.188], [11.96, 11.486, 2.502], [11.673, 11.235, 9.34], [11.293, 10.819, 12.549], [1.347, 0.146, 1.28], [6.386, 8.579, 2.437]]}}, "run_times": ["melt and quench on a learned NEP in LAMMPS, and an anneal on PET-MAD-S 1.6, 6 runs (100 atoms): 1,173 to 1,345 s each on 4 vCPUs (AMD EPYC).", "r²SCAN+rVV10 relaxation in VASP, 6 runs (100 atoms): 387 to 1,064 s each on 16 vCPUs (AMD EPYC, Intel Xeon).", "r²SCAN response to a field in VASP, 3 runs (100 atoms): 2,026 to 2,572 s each on 16 vCPUs (AMD EPYC).", "r²SCAN+rVV10 force constants in VASP, 3 runs (100 atoms): 483 to 905 s each on 16 vCPUs (AMD EPYC).", "r²SCAN+rVV10 elastic constants in VASP, 6 runs (100 atoms): 659 to 1,335 s each on 16 vCPUs (AMD EPYC, Intel Xeon).", "HSE06 levels in VASP, 4 runs (100 atoms): 108 to 222 s each on 16 vCPUs (AMD EPYC, Intel Xeon).", "r²SCAN optical spectrum in VASP, 4 runs (100 atoms): 519 to 815 s each on 16 vCPUs (AMD EPYC).", "r²SCAN response to a field in VASP, with no result: 93 s on 16 vCPUs (AMD EPYC)."]}